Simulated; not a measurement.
{"formula": "HgIn8", "space_group": "I4/mmm", "property": "electric field gradients and quadrupole couplings", "method": {"name": "r²SCAN", "program": "dft", "known_error": "These runs use's own PAW data, which differ from the ground state's."}, "notes": ["The gradients are for atoms at rest. Vzz is the tensor's principal value of largest size. A coupling is the size of eQVzz/h, for the isotope's tabulated quadrupole moment Q (Stone, IAEA, INDC(NDS)-0833, 2021). A site's number counts its element's sites in the structure's order.", "Spin–orbit coupling is left out, which can move the gradients at and beside Hg and In. In our tests it moved some heavy elements' by next to nothing, and Bi's in Bi₂Se₃ by over half.", "We haven't compared a gradient at Hg with measurement, so the known error doesn't cover it."], "caution": "Some of these results are doubtful; see the notes after them.", "values": {"sites": {"Hg": {"Vzz_1e21_V_per_m2": 2.11, "asymmetry": 0.0, "Vzz_axis": "along c", "isotope": "201Hg", "quadrupole_coupling_size_MHz": 19.7, "highest_NQR_line_MHz": 9.87}, "In1": {"Vzz_1e21_V_per_m2": 2.8, "asymmetry": 0.92, "isotope": "115In", "quadrupole_coupling_size_MHz": 52.3, "highest_NQR_line_MHz": 8.09}, "In2": {"Vzz_1e21_V_per_m2": -1.23, "asymmetry": 0.07, "isotope": "115In", "quadrupole_coupling_size_MHz": 23.0, "highest_NQR_line_MHz": 3.83}}}, "structure": {"cell": {"a": 9.761, "c": 4.89}, "sites": [["Hg", "2a", 0, 0, 0], ["In", "8h", 0.3348, 0.3348, 0], ["In", "8i", 0.3308, 0, 0]], "relaxed_in": "r²SCAN", "starting_structure": "a calculated one from the Alexandria database"}, "ground_state": {"method": "r²SCAN", "program": "dft", "energy_above_hull_meV_per_atom": null, "magnetic_order": "none"}, "notes_on_the_results": {"notes": ["At In1 and In2, a coarser mesh of k-points may change the gradient by up to a quarter, or by 0.04 × 10²¹ V/m² where it is small.", "Where the asymmetry is near 1, Vzz's sign and axis say little.", "The remaining notes are on the crystal's structure and ground state.", "We don't give the energy above the hull, which is in doubt."]}, "run_times": {"this_property": ["r²SCAN single point with electric field gradients (9 atoms, 2,187 k-points): 67 s on 4 vCPUs (Intel Xeon).", "r²SCAN single point with electric field gradients on a coarser k-mesh as a check (9 atoms, 1,029 k-points): 33 s on 4 vCPUs (Intel Xeon).", "Together these used 6.7 vCPU-minutes."]}}